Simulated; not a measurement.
{"formula": "Fe2ZnGa", "space_group": "P4/mmm", "property": "magnetocrystalline anisotropy and orbital moments", "method": {"name": "r²SCAN with spin–orbit coupling, in the projected form, by second variation, summed by tetrahedra, without the spins' canting", "program": "dft", "known_error": "On 20 ferromagnetic metals in our tests, given their measured structures and orders, it had the measured easy direction for 16 and the anisotropy constant within a factor of two for 10, but another order can reverse its sign. r²SCAN has no unique form for spins that can tilt. On 60 random magnets with small cells, in the DFT code but with smearing, older PAW data and coarser k-meshes, the spin–orbit part in its multicollinear form, which we trust less, differed from the projected form's by a median of 21%, and had the other sign for 6."}, "notes": ["The anisotropy is for 0 K, and includes the dipolar energy. We haven't tested the orbital moments against measurements.", "The remaining notes are on the crystal's structure and ground state.", "r²SCAN puts the magnetic metals Cr, Fe and Co too low in energy beside many of their compounds, so one that has been made can seem unstable, most of all where that element is among its competing phases.", "r²SCAN can give a metal moments that are too large, or that the real one lacks, and can choose the wrong order."], "structure": {"cell": {"a": 3.666, "c": 3.802}, "sites": [["Fe", "2e", 0, 0.5, 0.5], ["Zn", "1a", 0, 0, 0], ["Ga", "1c", 0.5, 0.5, 0]], "relaxed_in": "r²SCAN", "starting_structure": "a guess, made by putting other elements into a known structure and scaling its cell"}, "values": {"anisotropy_constant_MJ_per_m3": -0.66, "anisotropy_energy_meV_per_magnetic_atom": -0.1, "easy_plane_at_right_angles_to": "c", "direction_is_clear_of_the_k_point_error": true, "orbital_moments_μB": {"spins along c": {"Fe": 0.051}, "spins along a": {"Fe": 0.056}}}, "ground_state": {"method": "r²SCAN", "program": "dft", "energy_above_hull_meV_per_atom": 22, "magnetic_order": "antiferromagnetic"}, "notes_on_the_results": {"notes": ["In the calculated order, spins are parallel out to 3.67 Å, and opposed in all of the Fe–Fe pairs at 3.80 Å and in all at 4.60 Å. The real crystal's pattern can be another.", "Spin–orbit coupling is added to the collinear state by second variation. In r²SCAN the spin moments within atomic spheres are Fe ±2.77 μB.", "The spins lie in the plane at right angles to c. Along c they cost 0.105 meV per magnetic atom more, so K = −0.66 MJ/m³, to within about 0.03 from the k-points and how they are summed.", "In meV per magnetic atom, the energy along a less that along c is made of +0.042 from spin–orbit coupling in second variation with smearing, +0.002 from removing the smearing and −0.149 from the dipolar fields between the atoms (without a sample's shape). Half the change in each element's spin–orbit energy is Fe +0.042, Zn +0.003, Ga −0.005. That splits what two elements cause together equally between them, and would add up to the first part if second order were exact.", "Orbital moments are means over a site's atoms, projected on orthogonalised (Löwdin) atomic orbitals, in second variation, and positive where parallel to the atom's spin.", "The dipolar part is summed over the spin density of the run without spin–orbit coupling. It leaves out each atom's field on itself, taking an atom to be all the points that lie nearest to it. With touching spheres as the atoms, it would be −0.148 meV per magnetic atom, in place of −0.149.", "In its projected form, r²SCAN sees the spin density only along the direction that is being tested, so a tilt of the spins away from that direction has no exchange field. Symmetry lets the spins cant when they lie along some of these directions. The projected form leaves out the energy of that canting, which can exceed the whole anisotropy, and reverse its sign.", "The finest k-mesh has 3,456 points. The directions' energies are summed on it by tetrahedra, which have no smearing but converge more slowly with the k-mesh. The density, the spin and orbital moments and the elements' shares have a Gaussian smearing of 0.1 eV. The PAW data and the cutoff, of 561 eV, are the defaults of the DFT code."]}, "run_times": {"this_property": ["r²SCAN single point (8 atoms, 432 k-points, spin-polarised): 24 s on 4 vCPUs (Intel Xeon).", "NumPy and SciPy, dipolar sum over the spin density: 4 s on 4 vCPUs (Intel Xeon).", "r²SCAN single point with force-theorem magnetic anisotropy, continued from the converged state (8 atoms, 432 k-points, 3,456-point k-mesh for the non-self-consistent bands, spin-polarised): 5.0 min on 4 vCPUs (Intel Xeon).", "Together these used 22 vCPU-minutes."]}}